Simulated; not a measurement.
{"formula": "Li2ScIO6", "space_group": "R3", "property": "relaxed structure and formation energy", "method": {"name": "r²SCAN", "program": "dft", "known_error": "On oxides and halides in our tests, it missed measured formation enthalpies by 0.07 eV per atom and volumes by 1% on average. Its competing phases and elements may have used any of our builds. Put on one zero, their energies agreed within 0.13 meV per atom in nine of ten, but about one magnetic run in fifty ended in another state."}, "notes": ["A learned potential took the relaxation's first steps, and DFT finished it. No distortion of lower symmetry was looked for, except any that an order of spins or orbitals brings, so the crystal may be unstable against one.", "The values with spin–orbit coupling rest on a further run, with no atom moved. All the others leave it out.", "The hull is built from a list of measured and predicted phases of these elements, in the same method. Most of those were relaxed by a learned potential and then loosely by DFT, which in a few left the potential's cell as it was.", "In our tests the cohesive energies of 22 transition metals missed by 0.4 eV per atom on average, and a compound carries its elements' errors in proportion.", "A label such as Li1 counts that element's sites, in the structure's order.", "The formation energy is relative to bcc Li, hcp Sc (ferromagnetic in r²SCAN, unlike the real metal; the moments lower that metal by about 40 meV per Sc atom), solid I₂ and O₂ molecules.", "Our list of phases has no other structure of this formula, so none was compared.", "The gap in r²SCAN is typically 20 to 30% too narrow, by our tests."], "structure": {"cell": {"a": 5.124, "c": 13.735}, "sites": [["Li", "3a", 0, 0, 0], ["Li", "3a", 0, 0, 0.4889], ["Sc", "3a", 0, 0, 0.2123], ["I", "3a", 0, 0, 0.706], ["O", "9b", 0.0116, 0.3794, 0.4465], ["O", "9b", 0.0502, 0.6836, 0.2892]], "relaxed_in": "r²SCAN", "before_relaxation": {"source": "a calculated one from the Alexandria database", "space_group": "R3", "cell": {"a": 5.196, "c": 13.862}, "sites": [["Li", "3a", 0, 0, 0], ["Li", "3a", 0, 0, 0.4891], ["Sc", "3a", 0, 0, 0.2122], ["I", "3a", 0, 0, 0.7055], ["O", "9b", 0.0101, 0.3807, 0.4457], ["O", "9b", 0.0521, 0.6856, 0.2879]]}}, "values": {"formation_energy_eV_per_atom": -1.874, "energy_above_hull_meV_per_atom": 0, "cohesive_energy_eV_per_atom": 4.42, "band_gap_eV": 3.43, "gap_is_direct": false, "least_direct_gap_eV": 3.7, "density_g_per_cm3": 4.49, "volume_Å3_per_atom": 10.41, "magnetic_order": "none", "formation_energy_with_spin_orbit_eV_per_atom": -1.865, "band_gap_with_spin_orbit_eV": 3.44, "least_direct_gap_with_spin_orbit_eV": 3.71, "dimensions_of_bonding": 3, "is_polar": true, "nearest_neighbours_Å": {"I–O": 1.87, "Li–O": 1.98, "Sc–O": 2.06}, "neighbours": {"Li1": "6 O (3 at 1.98 and 3 at 2.28 Å) [LiO₆ octahedron, uneven bonds, angles 75 to 111°]", "Li2": "6 O (3 at 2.00 and 3 at 2.37 Å) [LiO₆ octahedron, uneven bonds, angles 66 to 112°]", "Sc": "6 O (3 at 2.06 and 3 at 2.15 Å) [ScO₆ octahedron, angles 84 to 96°]", "I": "6 O (3 at 1.87 and 3 at 1.88 Å) [IO₆ octahedron, angles 87 to 93°]", "O1": "1 I at 1.87 Å, 2 Li at 2.00 and 2.28 Å and 1 Sc at 2.15 Å", "O2": "1 I at 1.88 Å, 2 Li at 1.98 and 2.37 Å and 1 Sc at 2.06 Å"}, "shortest_distances_of_other_pairs_Å": {"Li–Sc": 2.92, "Li–Li": 3.65}, "lowest_mixture_of_other_formulas": [{"formula": "LiIO3", "space_group": "P4_2/n", "share_of_atoms": 0.375, "formation_energy_eV_per_atom": -1.0, "structure_is_from": "the Materials Project"}, {"formula": "Li5IO6", "space_group": "C2/m", "share_of_atoms": 0.3, "formation_energy_eV_per_atom": -1.685, "structure_is_by_analogy": true}, {"formula": "Sc2O3", "space_group": "Ia-3", "share_of_atoms": 0.25, "formation_energy_eV_per_atom": -3.857, "structure_is_from": "the Materials Project"}, {"formula": "O2", "space_group": "C2/m", "share_of_atoms": 0.075, "formation_energy_eV_per_atom": -0.028, "structure_is_from": "the Materials Project"}], "energy_above_that_mixture_meV_per_atom": -27}, "notes_on_the_results": {"notes": ["Through its 6 O, Li1 shares a face with 1 Sc, edges with 3 I, and corners with 6 Li (Li–O–Li 117 to 124°) and 3 Sc. Through its 6 O, Li2 shares a face with 1 I, edges with 3 Sc, and corners with 6 Li (Li–O–Li 117 to 124°) and 3 I. Through its 6 O, Sc shares a face with 1 Li, edges with 3 Li, and corners with 3 Li and 6 I. Through its 6 O, I shares a face with 1 Li, edges with 3 Li, and corners with 3 Li and 6 Sc.", "The relaxed crystal is itself among the listed phases, one from Alexandria.", "No moments survive from a start with parallel spins.", "The band gap is indirect, from a point near k = (0.28, 0.08, 0.38) to the zone-boundary point k = (0, 0.5, 1). The least direct gap lies at the zone-boundary point k = (0, 0.5, 1). Here k is in the reciprocal axes of the conventional cell."]}, "run_times": {"relaxation_and_ground_state": ["The learned potential PET-MAD, first guess at the structure, which DFT may not use (10 atoms): 13 s on 4 vCPUs (Intel Xeon).", "r²SCAN single point, 3 runs (10 atoms): from 7 s (98 k-points, spin-polarised) to 10 s (432 k-points) on 4 vCPUs (Intel Xeon), summing to 26 s.", "r²SCAN relaxation (10 atoms, 98 k-points, 6 steps): 10 s on 4 vCPUs (Intel Xeon).", "r²SCAN single point with band energies, 3 runs (10 atoms, 98 k-points): from 13 s (bands at 30 k-points) to 20 s (bands at 91 k-points) on 4 vCPUs (Intel Xeon), summing to 46 s.", "r²SCAN+SOC single point with band energies (10 atoms, 4×4×4 k-mesh, bands at 10 k-points): 22 s on 4 vCPUs (Intel Xeon).", "Together these used 7.8 vCPU-minutes."]}}